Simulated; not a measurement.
{"series": "HF splitting across Y–O in amorphous films", "what_changes": "the film", "about": "These values are gathered from the members' own records, and the series may have further members that aren't given here. A pair of members is compared in the methods that have both. The methods disagree on it if two put it in opposite orders, each by more than any stated margin, and it's otherwise too close to tell if one is within that margin. Signs are counted likewise. A percentage is null where the mean size is within the margin. Agreement between methods doesn't show that they're right.", "quantities": [{"quantity": "the lowest energy of reaction, in eV", "methods_and_checks": ["Plane-wave PAW DFT in VASP 6.6.1, at Γ, in periodic amorphous cells with no surface, which a learned potential quenched or annealed and DFT relaxed. The learned potential PET-MAD searched the bonds, and r²SCAN+rVV10 repeated a few. The other methods are single points at its structures. A molecule H–Y splits across a bond M–X, to give M–Y and X–H. It reacts, with no second one to help it, and energies have no zero-point term. A top is a path's highest saddle, and its barrier counts from the lowest minimum found before it, inside the film. A lowest value is among the few bonds that DFT repeated, and a typical one is a mean over about three near the potential's median. Energies over the free gas include the strain of making room in a cell of fixed volume, which a surface would spare, and which can outweigh the bonds' own energies in a dense film or for a large molecule. At a metal, Y usually ends among several cations, of which M is only one and needn't be the nearest, so a film's different bonds can give much the same products. In a silicate X may have no second Si, so that the reaction there cuts no bridge between two Si. These reactions missed our thin check against measurements: the lowest energies of reaction were about 1.1 eV (530%) too low, the measured ones lay between our lowest and typical ones, and one of three orders was wrong. In small molecules all four functionals put such tops about 0.2 eV (15%) under CCSD(T)'s, so their agreement doesn't bound the error. A typical value is also unsure by about 0.2 eV (11 to 27%), from the choice of bonds. In films with a metal, a harder search moved values by up to 0.4 eV (about half their size), and a large molecule's typical ones by far more."], "members": [{"member": "amorphous Y₂O₃", "note": "M and X stay bonded.", "r²SCAN+rVV10": -2.53, "r²SCAN": -2.34, "rev-vdW-DF2": -2.23, "PBE0-D3(BJ)": -2.42}, {"member": "amorphous Y₂Si₂O₇", "note": "M and X stay bonded.", "r²SCAN+rVV10": -2.31, "r²SCAN": -2.14, "rev-vdW-DF2": -2.04, "PBE0-D3(BJ)": -2.23}], "agreement": {"margin": 0.1, "all methods": {"on_each_member's_sign": {"agree": 2, "disagree": 0}, "on_each_pair's_order": {"agree": 1, "disagree": 0}}, "r²SCAN against r²SCAN+rVV10": {"on_each_member's_sign": {"agree": 2, "disagree": 0}, "on_each_pair's_order": {"agree": 1, "disagree": 0}, "mean_difference": 0.18, "mean_absolute_difference_as_percent_of_the_mean_size": 7.4, "mean_absolute_difference_in_changes_between_members_as_percent_of_their_mean_size": 9.1}, "rev-vdW-DF2 against r²SCAN+rVV10": {"on_each_member's_sign": {"agree": 2, "disagree": 0}, "on_each_pair's_order": {"agree": 1, "disagree": 0}, "mean_difference": 0.285, "mean_absolute_difference_as_percent_of_the_mean_size": 11.8, "mean_absolute_difference_in_changes_between_members_as_percent_of_their_mean_size": 13.6}, "PBE0-D3(BJ) against r²SCAN+rVV10": {"on_each_member's_sign": {"agree": 2, "disagree": 0}, "on_each_pair's_order": {"agree": 1, "disagree": 0}, "mean_difference": 0.095, "mean_absolute_difference_as_percent_of_the_mean_size": 3.9, "mean_absolute_difference_in_changes_between_members_as_percent_of_their_mean_size": 13.6}}}, {"quantity": "a typical energy of reaction, in eV", "methods_and_checks": ["Plane-wave PAW DFT in VASP 6.6.1, at Γ, in periodic amorphous cells with no surface, which a learned potential quenched or annealed and DFT relaxed. The learned potential PET-MAD searched the bonds, and r²SCAN+rVV10 repeated a few. The other methods are single points at its structures. A molecule H–Y splits across a bond M–X, to give M–Y and X–H. It reacts, with no second one to help it, and energies have no zero-point term. A top is a path's highest saddle, and its barrier counts from the lowest minimum found before it, inside the film. A lowest value is among the few bonds that DFT repeated, and a typical one is a mean over about three near the potential's median. Energies over the free gas include the strain of making room in a cell of fixed volume, which a surface would spare, and which can outweigh the bonds' own energies in a dense film or for a large molecule. At a metal, Y usually ends among several cations, of which M is only one and needn't be the nearest, so a film's different bonds can give much the same products. In a silicate X may have no second Si, so that the reaction there cuts no bridge between two Si. These reactions missed our thin check against measurements: the lowest energies of reaction were about 1.1 eV (530%) too low, the measured ones lay between our lowest and typical ones, and one of three orders was wrong. In small molecules all four functionals put such tops about 0.2 eV (15%) under CCSD(T)'s, so their agreement doesn't bound the error. A typical value is also unsure by about 0.2 eV (11 to 27%), from the choice of bonds. In films with a metal, a harder search moved values by up to 0.4 eV (about half their size), and a large molecule's typical ones by far more."], "members": [{"member": "amorphous Y₂O₃", "note": "It's over 3 bonds. M and X stay bonded at 3 of them.", "r²SCAN+rVV10": -1.13, "r²SCAN": -0.93, "rev-vdW-DF2": -0.86, "PBE0-D3(BJ)": -0.96}, {"member": "amorphous Y₂Si₂O₇", "note": "It's over 3 bonds. The potential found a path of this reaction's own at only 15 of 24 random bonds. M and X stay bonded at 2 of them.", "r²SCAN+rVV10": -0.64, "r²SCAN": -0.45, "rev-vdW-DF2": -0.42, "PBE0-D3(BJ)": -0.5}], "agreement": {"margin": 0.1, "all methods": {"on_each_member's_sign": {"agree": 2, "disagree": 0}, "on_each_pair's_order": {"agree": 1, "disagree": 0}}, "r²SCAN against r²SCAN+rVV10": {"on_each_member's_sign": {"agree": 2, "disagree": 0}, "on_each_pair's_order": {"agree": 1, "disagree": 0}, "mean_difference": 0.195, "mean_absolute_difference_as_percent_of_the_mean_size": 22.0, "mean_absolute_difference_in_changes_between_members_as_percent_of_their_mean_size": 2.0}, "rev-vdW-DF2 against r²SCAN+rVV10": {"on_each_member's_sign": {"agree": 2, "disagree": 0}, "on_each_pair's_order": {"agree": 1, "disagree": 0}, "mean_difference": 0.245, "mean_absolute_difference_as_percent_of_the_mean_size": 27.7, "mean_absolute_difference_in_changes_between_members_as_percent_of_their_mean_size": 10.2}, "PBE0-D3(BJ) against r²SCAN+rVV10": {"on_each_member's_sign": {"agree": 2, "disagree": 0}, "on_each_pair's_order": {"agree": 1, "disagree": 0}, "mean_difference": 0.155, "mean_absolute_difference_as_percent_of_the_mean_size": 17.5, "mean_absolute_difference_in_changes_between_members_as_percent_of_their_mean_size": 6.1}}}]}